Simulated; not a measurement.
{"fragment": "SiCl3", "formula": "SiCl3", "face": "Mo(110)", "about": "Part of a network of reactions for the thermal atomic layer deposition of Mo on itself. The slab was cut from the crystal at rev-vdW-DF2's lattice (a = 3.149 Å), and is 6.7 Å thick, with its lowest 50% of atoms held. In rev-vdW-DF2's tests of this slab with Cl, CO and an adatom, a finer k-mesh than the energies' moved an energy of adsorption by up to 0.03 eV (1.5%), a wider cell (where the site was the same) by 0.02 eV (0.8%), and more held layers by 0.02 eV (0.9%), where the percentages are of those energies' mean size. ", "method": "Plane-wave PAW DFT. rev-vdW-DF2 made the structures and vibrations, from starts that learned potentials proposed, and r²SCAN+rVV10, optB88-vdW and RPBE are single points on those structures. optB88-vdW is close kin to rev-vdW-DF2, so their agreement shows little, and RPBE has no dispersion, so it binds large fragments too weakly. A star marks what is adsorbed. Each fragment is alone in its cell on a clean face, where a film that grows is crowded and rough. Energies are electronic, with no zero-point energy unless they say so. The slab is Mo64, with its lowest 32 atoms held, in a cell of 1.12 nm² by 25 Å, with a dipole correction. Its k-mesh is 2×2 shifted for structures and 3×3 for energies, which are extrapolated from a Gaussian smearing of 0.2 eV. Each energy had a search for lower electronic states. rev-vdW-DF2's also tested for a magnet, and the other methods have spin only where it found one. Free molecules and solids were relaxed in rev-vdW-DF2 too, in cells and meshes of their own, and each method has one cutoff for them and the slab. Atoms count as bonded within 1.22 times the sum of their covalent radii plus 0.1 Å, and hollows of different stacking aren't told apart. Wavenumbers are with the slab held still, so by the reduced mass the stretch of a bond to one of its atoms is too low, by up to about half where that atom is much the lighter.", "search": "The learned potential PET-MAD relaxed 56 starts, which were made by docking it at random sites. It then tried 32 changes to the lowest. Another learned potential relaxed 96 more starts. DFT relaxed 4 of the proposed structures.", "known_errors": ["Against 9 binding energies of H, O and small molecules on Ru, Rh and Ir, derived from measurements, the mean absolute error was 0.33 eV (29% of the mean size) in rev-vdW-DF2, 0.49 (43%) in r²SCAN+rVV10, 0.33 (29%) in optB88-vdW and 0.29 (25%) in RPBE. In rev-vdW-DF2, all of them were too strong. RPBE's error is mostly that of NH₃ and two alkanes, which it binds too weakly or not at all. In rev-vdW-DF2, 7 differences between them of over 0.2 eV (0.61 on average) were 25% off, and 100% had the right sign. So rev-vdW-DF2 missed our pass mark (0.2 eV and 25%, with differences under 50% off and 85% right in sign). Trends between faces are barely tested. No measured case had a halogen, a precursor or a large ligand, or was on Mo or a compound.", "A random 75 early fragments were searched again, about three times as hard and from another seed. In rev-vdW-DF2 that found a state over 0.1 eV lower (3% of a mean formation energy) in 6 of them, by at most 0.8 eV. The larger ones among them had had about 50 to 65 starts on PET-MAD, where later ones have 112."], "first_starts_that_became_something_else_on_PET-MAD": {"SiCl* + 2 Cl*": 27, "SiCl2* + Cl*": 10, "3 Cl* + Si*": 5}, "formation_energy_eV": {"reaction": "3 HCl(g) + SiH4(g) → SiCl3* + 3.5 H2(g)", "rev-vdW-DF2": -4.47, "r²SCAN+rVV10": -4.69, "optB88-vdW": -4.52, "RPBE": -3.19, "range": "1.50 eV, 36% of their mean size (0.22 eV without RPBE)", "signs": "agree"}, "in_rev-vdW-DF2": {"bonded": "Cl to 1 Mo (×2); Si to 3 Mo", "bonds_to_the_slab_Å": {"Cl1–Mo(s)": [2.58], "Si2–Mo(s)": [2.44, 3.02, 3.02], "Cl3–Mo(s)": [2.58]}, "own_bonds_Å": {"Cl1–Si2": 2.23, "Si2–Cl3": 2.23, "Si2–Cl4": 2.08}, "bader_charge_e": -0.64, "bader_charges_e": {"Cl1": -0.69, "Si2": 1.46, "Cl3": -0.69, "Cl4": -0.72}, "work_function_eV": {"clean": 4.84, "with_it": 4.99}, "d_band_centre_of_the_bonded_atoms_when_clean_eV": -0.21, "largest_move_of_a_slab_atom_Å": 0.08, "wavenumbers_cm-1": "31 45 54 82 146 149 172 180 235 322 342 506", "poses_and_their_eV_above_it_on_the_structures_mesh": [["Cl to 1 Mo (×2); Si to 3 Mo", 0.0], ["Si to 3 Mo; Cl to 1 Mo (×2)", 0.0]], "structure_Å": "Cl1 0.00 0.00 2.65; Si2 2.15 0.48 2.27; Cl3 1.89 2.67 2.64; Cl4 2.98 -0.10 4.09; Mo(s) 0.16 -0.09 0.07; Mo(s) 2.94 -0.08 0.03; Mo(s) 2.02 2.54 0.07"}, "doubts": ["Some of these results are doubtful; see the notes after them."], "notes_on_the_results": {"doubts": ["In DFT 1 of its 4 starts didn't stay whole, and the lowest of those became SiCl* + 2 Cl*, so this minimum may be a high and short-lived one, whose energy is no guide to how strongly the face binds it."]}, "run_times": ["a search for a fragment's poses with the learned potential PET-MAD (68 atoms): 146 s on 16 vCPUs (AMD EPYC).", "relaxations with a learned potential, and not DFT (68 atoms): 14 s on one shared H100.", "rev-vdW-DF2 relaxation of a slab, 5 runs (64 to 68 atoms): 29 to 201 s each on 16 vCPUs (AMD EPYC).", "rev-vdW-DF2 single point on a slab, with a search for lower electronic states, 3 runs (64 to 68 atoms): 20 to 281 s each on 16 vCPUs (AMD EPYC).", "r²SCAN+rVV10 single point on a slab, with a search for lower electronic states, 2 runs (64 to 68 atoms): 126 to 166 s each on 16 vCPUs (AMD EPYC).", "optB88-vdW single point on a slab, with a search for lower electronic states, 2 runs (64 to 68 atoms): 41 s each on 16 vCPUs (AMD EPYC).", "RPBE single point on a slab, with a search for lower electronic states, 2 runs (64 to 68 atoms): 37 to 45 s each on 16 vCPUs (AMD EPYC).", "rev-vdW-DF2 force constants of an adsorbate by finite differences in the DFT code (68 atoms): 317 s on 16 vCPUs (AMD EPYC)."]}